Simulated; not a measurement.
{"material": "amorphous Hf₂Ta₂O₉ on monolayer MoS₂", "family": "amorphous insulators on monolayer channels", "design": {"channel": "MoS2", "host": "Ta", "guest": "Hf", "share": 0.5, "nitrogen": 0}, "what": "one cell of amorphous Hf₂Ta₂O₉", "formula": "Hf16Ta16O72", "method": "Quenched from the melt with the learned potential PET-MAD, which also gave the vibrations, and relaxed with its cell in r²SCAN (our DFT code). The gap with vibrations is from one snapshot, so its difference from the gap at rest is noisy. A gap is at Γ. It passes over one filled level for every 20 anions, and up to as many empty ones that are spread over fewer than ten atoms. The optical permittivity is from r²SCAN in VASP.", "check_against_measurements": {"summary": "This method failed its check, against 20 barriers for holes by photoemission on MoS₂ and WS₂ of one or more layers. A change of insulator was 1.31 eV off (root mean square), where 0.5 was allowed and predicting no change gives 1.28. The values were 1.0 eV off, and the worst, one each of TiO₂ and ZnO, 2.5 eV. Three changes of channel on silica were 0.95 eV off, against 0.57. Six conduction edges by internal photoemission were from 0.4 eV too low to 1.4 eV too high. These figures are from before hydrogen was tethered to the anions in the melt. The channel's gap, which the barrier for electrons subtracts, is unchecked, as are the density, the permittivity and the bonds.", "properties": {}}, "caveats": ["By our own rule, a cell is partly crystallised if its cations' strongest Bragg peak is over half a perfect crystal's. Glassy ones have 0.15 to 0.4 of it, and some lie between.", "The hybrid's gaps of these glasses can miss those of real films by about 2 eV either way. Silica's is 9.9 eV against a measured 8.9 (Afanas'ev and Stesmans, 2000)."], "quench_ps": 13.8, "partly_crystallised": false, "density_g_cm3": 7.172, "optical_permittivity_zz": 3.679, "gap_ev": {"r2scan": 4.202, "hse06": 5.301, "dielectric_dependent_pbe0": 6.278, "dielectric_dependent_pbe0_with_vibrations": 5.924}, "cations": {"Hf": {"anions_around": 5.938, "median_bond_angstrom": 2.087}, "Ta": {"anions_around": 5.312, "median_bond_angstrom": 1.929}}, "largest_force_left_ev_angstrom": 0.026, "structure_from_learned_potential": {"lattice_angstrom": [[11.723, 0.0, 0.0], [0.0, 11.723, 0.0], [0.0, 0.0, 11.723]], "sites_fractional": [["O", 0.1493, 0.3988, 0.0259], ["O", 0.1938, 0.1126, 0.4573], ["Ta", 0.8523, 0.7395, 0.4321], ["O", 0.5462, 0.6811, 0.6245], ["Hf", 0.713, 0.918, 0.2538], ["O", 0.735, 0.9943, 0.9154], ["O", 0.977, 0.1857, 0.0617], ["O", 0.9089, 0.3838, 0.9562], ["O", 0.0822, 0.9191, 0.5636], ["O", 0.7146, 0.0623, 0.1633], ["O", 0.3206, 0.3099, 0.1744], ["O", 0.9436, 0.0825, 0.5313], ["Ta", 0.3778, 0.1593, 0.1152], ["O", 0.6464, 0.5378, 0.3231], ["O", 0.2285, 0.1033, 0.136], ["Ta", 0.974, 0.4061, 0.5523], ["Hf", 0.4428, 0.8475, 0.1026], ["O", 0.4378, 0.0115, 0.125], ["Ta", 0.4489, 0.0047, 0.6221], ["O", 0.5967, 0.6313, 0.9183], ["Ta", 0.8144, 0.4053, 0.8303], ["O", 0.9497, 0.7842, 0.7249], ["Hf", 0.7146, 0.8314, 0.9433], ["Hf", 0.8372, 0.1816, 0.4096], ["O", 0.1167, 0.9359, 0.3056], ["Ta", 0.5711, 0.6777, 0.308], ["O", 0.8025, 0.2381, 0.821], ["O", 0.6901, 0.3857, 0.1357], ["O", 0.2706, 0.5871, 0.5968], ["O", 0.5819, 0.004, 0.7089], ["O", 0.3489, 0.8438, 0.9485], ["O", 0.3232, 0.6193, 0.0132], ["O", 0.7528, 0.8217, 0.1154], ["Hf", 0.066, 0.0935, 0.1708], ["O", 0.4055, 0.2021, 0.9681], ["O", 0.4538, 0.6756, 0.4109], ["Ta", 0.0119, 0.3438, 0.0792], ["Hf", 0.2113, 0.3758, 0.2946], ["O", 0.8857, 0.3767, 0.6765], ["O", 0.0202, 0.7197, 0.4451], ["O", 0.3883, 0.6611, 0.7708], ["Hf", 0.6204, 0.531, 0.0572], ["Hf", 0.1688, 0.7762, 0.2724], ["O", 0.108, 0.4826, 0.4152], ["Hf", 0.8838, 0.7118, 0.1621], ["O", 0.8761, 0.3714, 0.4282], ["O", 0.6911, 0.766, 0.3849], ["Hf", 0.5088, 0.3243, 0.8922], ["O", 0.5198, 0.2083, 0.1983], ["O", 0.3394, 0.3998, 0.8878], ["O", 0.2513, 0.5153, 0.2157], ["O", 0.0941, 0.2747, 0.2219], ["Ta", 0.6649, 0.2139, 0.1424], ["Ta", 0.3103, 0.4901, 0.7571], ["O", 0.3583, 0.1333, 0.6301], ["O", 0.8272, 0.6376, 0.5581], ["O", 0.9425, 0.4386, 0.1859], ["O", 0.8744, 0.8385, 0.2922], ["O", 0.3023, 0.7973, 0.1869], ["Ta", 0.0716, 0.0203, 0.4404], ["O", 0.6695, 0.4168, 0.9064], ["O", 0.3654, 0.8684, 0.6176], ["O", 0.5615, 0.845, 0.9833], ["Ta", 0.8497, 0.6615, 0.7185], ["Hf", 0.7016, 0.0137, 0.5521], ["O", 0.0518, 0.7104, 0.1726], ["O", 0.306, 0.3285, 0.4258], ["O", 0.8996, 0.5544, 0.8238], ["O", 0.4848, 0.4243, 0.0423], ["O", 0.7164, 0.5254, 0.7209], ["Ta", 0.6971, 0.1212, 0.8207], ["O", 0.8598, 0.6176, 0.319], ["Hf", 0.9414, 0.949, 0.6609], ["Hf", 0.2499, 0.2476, 0.555], ["O", 0.7747, 0.5835, 0.1204], ["Hf", 0.3894, 0.7086, 0.5641], ["O", 0.1367, 0.7815, 0.8926], ["Hf", 0.3103, 0.4537, 0.0645], ["O", 0.5333, 0.0007, 0.4919], ["O", 0.0282, 0.5529, 0.6122], ["O", 0.4907, 0.4646, 0.7555], ["Ta", 0.017, 0.8741, 0.9346], ["O", 0.7922, 0.0364, 0.7029], ["O", 0.5272, 0.6456, 0.1535], ["Ta", 0.2859, 0.7124, 0.8949], ["O", 0.1961, 0.5713, 0.8232], ["O", 0.8263, 0.8743, 0.5419], ["O", 0.9968, 0.9833, 0.8219], ["O", 0.5704, 0.2142, 0.7771], ["O", 0.9756, 0.1036, 0.3211], ["O", 0.042, 0.9522, 0.0683], ["O", 0.7246, 0.7425, 0.7824], ["Hf", 0.7916, 0.4509, 0.2647], ["O", 0.5561, 0.8443, 0.2443], ["O", 0.0783, 0.2906, 0.5526], ["Ta", 0.1325, 0.6131, 0.4994], ["O", 0.2577, 0.3683, 0.6726], ["O", 0.7698, 0.2612, 0.2738], ["O", 0.7252, 0.1773, 0.5348], ["O", 0.7517, 0.0267, 0.3848], ["O", 0.2371, 0.7209, 0.4288], ["O", 0.6407, 0.2025, 0.9818], ["Ta", 0.5819, 0.6007, 0.7601], ["O", 0.8965, 0.7755, 0.9721]]}, "structure_after_r2scan": {"lattice_angstrom": [[11.71, 0.354, -0.373], [0.354, 11.345, -0.44], [-0.373, -0.44, 12.071]], "sites_fractional": [["O", 0.1408, 0.4134, 0.032], ["O", 0.212, 0.0943, 0.4378], ["Ta", 0.8405, 0.7281, 0.4586], ["O", 0.5176, 0.6446, 0.6475], ["Hf", 0.7241, 0.9093, 0.2132], ["O", 0.7081, 0.9798, 0.886], ["O", 0.9595, 0.2148, 0.0543], ["O", 0.8976, 0.4166, 0.9537], ["O", 0.1028, 0.9459, 0.5752], ["O", 0.7468, 0.0605, 0.1379], ["O", 0.3244, 0.3219, 0.1718], ["O", 0.9404, 0.0722, 0.5022], ["Ta", 0.3758, 0.1624, 0.111], ["O", 0.637, 0.4979, 0.3345], ["O", 0.2197, 0.1183, 0.1145], ["Ta", 0.9654, 0.3868, 0.5662], ["Hf", 0.4558, 0.8434, 0.1363], ["O", 0.4298, 0.0165, 0.1602], ["Ta", 0.4545, 0.0038, 0.5928], ["O", 0.6185, 0.6581, 0.9392], ["Ta", 0.8032, 0.4047, 0.8208], ["O", 0.9642, 0.8131, 0.7227], ["Hf", 0.7109, 0.8196, 0.9511], ["Hf", 0.8399, 0.1669, 0.3884], ["O", 0.1208, 0.8735, 0.3371], ["Ta", 0.5836, 0.656, 0.3094], ["O", 0.7887, 0.2423, 0.8279], ["O", 0.7057, 0.3871, 0.1213], ["O", 0.2744, 0.5994, 0.6145], ["O", 0.5929, 0.9987, 0.6764], ["O", 0.3856, 0.8268, 0.9798], ["O", 0.2724, 0.6341, 0.0374], ["O", 0.8108, 0.7917, 0.099], ["Hf", 0.059, 0.1152, 0.1521], ["O", 0.4039, 0.1945, 0.9693], ["O", 0.4573, 0.6602, 0.3942], ["Ta", 0.0004, 0.3733, 0.0743], ["Hf", 0.2134, 0.3896, 0.2925], ["O", 0.8904, 0.3549, 0.6873], ["O", 0.0136, 0.7242, 0.4926], ["O", 0.3985, 0.6441, 0.8253], ["Hf", 0.6176, 0.5336, 0.06], ["Hf", 0.2033, 0.7207, 0.2646], ["O", 0.1119, 0.4935, 0.3999], ["Hf", 0.895, 0.6743, 0.2016], ["O", 0.8745, 0.3616, 0.4314], ["O", 0.6815, 0.722, 0.4312], ["Hf", 0.4988, 0.3188, 0.892], ["O", 0.5354, 0.2134, 0.1735], ["O", 0.3232, 0.4043, 0.8913], ["O", 0.2576, 0.5372, 0.2269], ["O", 0.0858, 0.3001, 0.2155], ["Ta", 0.6772, 0.2126, 0.1214], ["Ta", 0.3052, 0.4941, 0.7615], ["O", 0.3604, 0.1358, 0.6248], ["O", 0.8338, 0.6444, 0.593], ["O", 0.9237, 0.4816, 0.1747], ["O", 0.8496, 0.8094, 0.3128], ["O", 0.3176, 0.8101, 0.2117], ["Ta", 0.087, 0.0037, 0.4302], ["O", 0.6517, 0.4351, 0.903], ["O", 0.3828, 0.8605, 0.5847], ["O", 0.6097, 0.8828, 0.0681], ["Ta", 0.8522, 0.6969, 0.7447], ["Hf", 0.6994, 0.0275, 0.5237], ["O", 0.0554, 0.6919, 0.1816], ["O", 0.3003, 0.3229, 0.4179], ["O", 0.8923, 0.5615, 0.8106], ["O", 0.4795, 0.435, 0.0395], ["O", 0.6982, 0.4971, 0.7193], ["Ta", 0.6897, 0.1123, 0.8021], ["O", 0.8727, 0.5906, 0.3563], ["Hf", 0.9519, 0.9703, 0.6461], ["Hf", 0.2504, 0.2427, 0.5398], ["O", 0.7259, 0.6042, 0.1868], ["Hf", 0.3902, 0.6916, 0.5398], ["O", 0.1536, 0.8316, 0.8902], ["Hf", 0.3049, 0.4627, 0.0655], ["O", 0.5286, 0.0177, 0.4668], ["O", 0.0443, 0.5218, 0.6106], ["O", 0.4777, 0.447, 0.7643], ["Ta", 0.0067, 0.9029, 0.9], ["O", 0.7911, 0.0616, 0.682], ["O", 0.508, 0.6458, 0.1568], ["Ta", 0.2813, 0.7205, 0.9163], ["O", 0.1913, 0.5963, 0.8212], ["O", 0.8242, 0.8853, 0.5405], ["O", 0.9944, 0.0265, 0.8085], ["O", 0.5545, 0.2052, 0.769], ["O", 0.9961, 0.093, 0.3033], ["O", 0.0174, 0.9748, 0.0432], ["O", 0.6986, 0.7374, 0.7806], ["Hf", 0.7878, 0.4426, 0.2794], ["O", 0.5893, 0.8285, 0.2669], ["O", 0.0776, 0.2689, 0.5493], ["Ta", 0.1298, 0.6098, 0.513], ["O", 0.2574, 0.3721, 0.6619], ["O", 0.7844, 0.2588, 0.2568], ["O", 0.729, 0.1896, 0.5057], ["O", 0.7455, 0.021, 0.3576], ["O", 0.2386, 0.6906, 0.4317], ["O", 0.6376, 0.2054, 0.966], ["Ta", 0.576, 0.5854, 0.7814], ["O", 0.8819, 0.8, 0.903]]}, "run_times": ["r²SCAN and HSE06 on the channel in our DFT code, 2 runs (3 to 12 atoms): 8 to 30 s each on 16 vCPUs (AMD EPYC, Intel Xeon).", "melt, quench and vibrations of the glass with PET-MAD, 6 runs (104 atoms): 1,534 to 1,599 s each on 4 vCPUs (AMD EPYC).", "r²SCAN relaxation of the glass in our DFT code, 6 runs (104 atoms): 231 to 659 s each on 16 vCPUs (AMD EPYC, Intel Xeon).", "levels of the glass in our DFT code, once with HSE06 and twice with dielectric-dependent PBE0, 6 runs (104 atoms): 315 to 992 s each on 16 vCPUs (AMD EPYC, Intel Xeon).", "melt and quench of the film with PET-MAD, 16 runs (116 atoms): 1,601 to 2,113 s each on 4 vCPUs (AMD EPYC).", "relaxation of the sheet on the film with PET-MAD and D3, 16 runs (152 atoms): 332 to 629 s each on 4 vCPUs (AMD EPYC).", "r²SCAN+rVV10 relaxation of the stack in our DFT code, 16 runs (152 atoms): 73 to 117 s each on 16 vCPUs (AMD EPYC)."]}